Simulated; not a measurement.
{"formula": "CaCrF5", "space_group": "C2/c", "property": "refractive index and optical absorption", "method": {"name": "r²SCAN+U by independent particles, moved to HSE06's gap, without excitons, local fields, phonons or spin–orbit coupling", "program": "dft", "known_error": "We have no test on magnets, and in our tests on 54 other crystals with direct gaps over 1.2 eV, it missed the refractive index measured below the gap by 3% on average."}, "notes": ["In a magnet one shift for all transitions is crude, and those within an ion's own shell, which colour many such crystals, are missing.", "The onsets share the error of HSE06's gap. In our tests on 44 magnetic insulators of 3d metals, HSE06 missed the measured gap, mostly an edge of absorption, by 0.7 eV on average, and was usually too wide.", "Coordinates of k are in the reciprocal axes of the conventional cell.", "The remaining notes are on the crystal's structure and ground state.", "In our tests on five chlorides and bromides, the gap in r²SCAN with a U was up to 1.5 eV too narrow. We have tested no fluoride, whose gap may be several eV too narrow.", "r²SCAN+U can choose the wrong magnetic order, or give one to a crystal that really has none."], "values": {"refractive_index_at_long_wavelengths": 1.47, "electronic_permittivity": 2.15, "refractive_index_at_589_nm": 1.48, "refractive_index_at_589_nm_by_polarisation": {"along c": 1.46, "along b": 1.48, "perpendicular to the bc plane": 1.5}, "birefringence_at_long_wavelengths": 0.038, "birefringence_at_589_nm": 0.04, "abbe_number": 73, "onset_of_direct_absorption_at_1_per_μm_eV": 6.87, "onset_above_band_gap_eV": 1.69, "onset_of_direct_absorption_at_10_per_μm_eV": 8.53, "direct_absorption_at_589_nm_per_μm": 0, "efficiency_of_an_ideal_solar_cell_0.5_μm_thick_by_direct_absorption_percent": 0.0}, "structure": {"cell": {"a": 8.965, "b": 6.459, "c": 7.532, "beta": 114.9}, "sites": [["Ca", "4e", 0, 0.4554, 0.25], ["Cr", "4a", 0, 0, 0], ["F", "4e", 0, 0.0758, 0.25], ["F", "8f", 0.0119, 0.2933, 0.9708], ["F", "8f", 0.23, 0.0213, 0.6185]], "relaxed_in": "r²SCAN+U (U = 1 eV on Cr)", "starting_structure": "a measured one from the Crystallography Open Database"}, "ground_state": {"method": "r²SCAN+U", "program": "dft", "energy_above_hull_meV_per_atom": 7, "magnetic_order": "antiferromagnetic"}, "notes_on_the_results": {"notes": ["Every transition is moved up by 1.80 eV, which makes the least direct gap 5.18 eV, as in HSE06. That is also its band gap.", "The transition across r²SCAN+U's least direct gap, at the zone-boundary point k = (1, 0, 0), is forbidden or nearly so: its Kane energy 2|p|²/m is under 0.01 eV. No transition at that point up to 3.0 eV higher has a mean Kane energy of 1 eV.", "Direct absorption that is under 1 per μm, but can still matter in a thick piece, begins at the least direct gap of 5.18 eV.", "Some polarisation reaches 1 per μm at 5.89 eV, and each has done so by 7.56 eV. But they don't all reach it at once until 7.71 eV.", "Up to 12 eV, the mean ε₂, smoothed, has peaks of 0.28 at 7.7 eV, 2.7 at 9.2 eV, 2.1 at 9.9 eV and 2.3 at 10.6 eV."]}, "run_times": {"this_property": ["HSE06 single point with band energies (14 atoms, 32 k-points, bands at 1 k-point, spin-polarised): 1.8 min on 16 vCPUs (AMD EPYC).", "r²SCAN+U single point with independent-particle optics, 2 runs (14 atoms, 245 k-points, spin-polarised): 39 s (1 k-point for the optics, 43 empty bands) and 14 min (63 empty bands) on 16 vCPUs (AMD EPYC).", "Together these used 4.4 vCPU-hours."]}}